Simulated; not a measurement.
{"formula": "Li2HfF6", "space_group": "P-31m", "property": "point defect", "of": {"defect": "Mg on Li's site"}, "method": {"name": "r²SCAN supercell at one k-point, searched from several starting structures in PBEsol, corrected for its size, and set against HSE06's band edges", "program": "VASP 6.6.1, with our DFT code for the band edges and the permittivity, and pydefect 0.10.1 for the correction"}, "notes": ["Charges from +1 to −1 were calculated, in a supercell of 72 atoms whose images lie 9.9 Å apart. There, at one mean-value k-point, away from Γ, VASP relaxed ten defect structures with PBEsol, and then, with r²SCAN, the best at each charge that the defect held. A relaxation stops, often at its first step in the second functional, once it is predicted to gain under 4 meV more in the first or 8 meV in the second, and that gain is counted. One that runs out of steps may have up to 50 meV left. The size correction (after Kumagai and Oba) uses a static permittivity of 7.9 to 9.8 by axis.", "The remaining notes are on the crystal's structure and ground state.", "The gap of a halide in r²SCAN is typically 25 to 35% too narrow, by our tests."], "caution": "Some of these results are doubtful; see the notes after them.", "structure": {"cell": {"a": 4.942, "c": 4.62}, "sites": [["Li", "2c", "1/3", "2/3", 0], ["Hf", "1b", 0, 0, 0.5], ["F", "6k", 0.3293, 0, 0.2442]], "relaxed_in": "r²SCAN", "starting_structure": "a measured one from the Crystallography Open Database"}, "values": {"host_band_gap_eV": 9.9, "stable_charges": [1, 0], "further_charges_may_be_stable": true, "transition_levels": [{"charges": "+1/0", "above_valence_band_eV": 7.85, "below_conduction_band_eV": 2.06, "kind": "electron localised at the defect"}], "formation_energy_with_fermi_level_at_valence_band_top_eV": {"+1": -6.96, "0": 0.89}, "formation_energy_with_fermi_level_in_mid_gap_eV": -2.01, "growth_for_these_energies": {"favours_the_defect": "most", "chemical_potentials_from_elements_at_0_K_eV": {"Mg": -1.27, "Li": -1.36}, "in_equilibrium_with": ["elemental Hf", "solid MgF₂ from the Materials Project", "solid MgHfF₆ (structure by analogy)"]}, "unpaired_electrons": {"+1": 0, "0": 1}, "capture_of_a_carrier": {"charge_before": 0, "captures": "hole", "zero_phonon_line_eV": 7.85, "relaxation_energy_eV": 1.56, "mean_phonon_energy_meV": 67, "huang_rhys_factor": 23.1, "classical_barrier_to_nonradiative_capture_eV": 6.35, "emission_peak_if_radiative_eV": 6.29, "emission_width_at_300_K_eV": 0.82}}, "ground_state": {"method": "r²SCAN", "program": "our DFT code", "energy_above_hull_meV_per_atom": 0, "magnetic_order": "none"}, "notes_on_the_results": {"notes": ["Aligned by the mean electrostatic potential, HSE06's valence-band top lies 1.06 eV below r²SCAN's, and its conduction-band bottom 0.59 eV above r²SCAN's, whose gap is 8.25 eV with the supercell's settings. These values leave out spin–orbit coupling, which narrows the ground state's gap by 0.08 eV. Unless it is said below, a deep level stays put while those edges move, so its depth changes by that edge's shift.", "At the level (+1/0) the electron is localised on a single Hf (one with 6 F neighbours). Its energy is taken from the orbital that it fills, in the distorted cell with that orbital empty, since r²SCAN would spread it out, and moves with the conduction-band bottom from r²SCAN to HSE06. It isn't known whether the defect can turn negative, since no starting structure put a second electron into the first one's distortion.", "At a charge of +1, it has 6 F at 1.98 Å, where Li had 6 F at 2.00 Å. At a charge of 0 the defect has the localised electron. 88% of its orbital is on one Hf. The Hf's 6 bonds to F, of 1.98 to 2.06 Å, lengthen by between 0.05 and 0.13 Å.", "At a charge of 0 the defect can capture a hole from the valence-band top, which frees 7.85 eV. The atoms then move, by 1.6 amu^½ Å in mass-weighted distance, and give 1.56 eV to phonons, so the emission peaks at 6.29 eV. Of that relaxation, 0.59 eV is the correction for the cell's size, mostly for the ions' polarisation beyond it. The motion and its forces are only those within the cell. By the forces that set off that motion, the phonons' mean energy is 67 meV, and so the Huang–Rhys factor is 23. That makes the band 0.76 eV wide at half its height in the cold, and 0.82 eV at 300 K. The two states' parabolas cross 6.3 eV up, which is the classical barrier to capture without light. Any error in HSE06's gap passes into these energies. Stiff modes rule the phonons' mean energy, so the Huang–Rhys factor is a lower bound. The hole is taken from its band's edge, though by this method it first traps itself in this crystal, by 2.02 eV, which would lower the zero-phonon line by as much. In our tests in GaN, this method's emission peaks were 0.15 to 0.9 eV too low.", "At a charge of −1 the extra electrons spread widely from each of the search's usual starting structures that settled in PBEsol, whose conduction band lies too low. So three distorted starting structures were relaxed again at a k-point where that band lies 0.07 eV higher. None gave a settled structure with those electrons localised in the gap. A DX centre isn't ruled out.", "By this method an electron also traps itself in the perfect crystal, by 1.51 eV, so no more than the rest of its depth binds it to the defect.", "F₂ is taken as no richer than at 1000 K and 1 bar, and all else is at 0 K. With the Fermi level less than 6.96 eV above the valence-band top its energy is below zero, so it would form until it had pushed the Fermi level back.", "Only the nearest neighbours are listed, so longer bonds may be left out. HSE06 often makes so wide a gap too narrow, by a few tenths of an eV or, in the widest, by over 2 eV, so levels may lie further from one edge or both than is given, and one just inside the true gap may be missed. The edges' error also passes into the formation energies of charged states, and of those with a shallow or localised carrier.", "The remaining notes are on the crystal's structure and ground state.", "Learned potentials relaxed some other structures of this formula and put them higher, and DFT didn't calculate them, so one may still be lower."], "on_the_method": {"known_error": "Twenty donors' levels were 0.15 eV from measured ones on average, but the seven deeper than 0.1 eV were 0.4 off and the worst 1.4; formation energies were 0.5 eV off for Schottky and Frenkel pairs, nearly all in halides, and a like calculation of neutral oxygen vacancies was 0.8 eV off."}}, "run_times": {"this_property": ["Our DFT code, r²SCAN single point (9 atoms, 5×5×5 k-mesh): 7 s on 4 vCPUs (Intel Xeon).", "Our DFT code, HSE06 single point with band energies (9 atoms, 4×4×4 k-mesh, bands at 2 k-points): 8 s on 16 vCPUs (AMD EPYC).", "Our DFT code, r²SCAN single point with band energies (9 atoms, 252 k-points, bands at 4 k-points): 10 s on 4 vCPUs (Intel Xeon).", "Our DFT code, r²SCAN DFPT Γ-point phonons, permittivity and Born charges with their ground state (9 atoms, 5×5×5 k-mesh, further k-points of its own for the field's response): 13 s on 16 vCPUs (Intel Xeon).", "pydefect, finite-size charge corrections, 15 runs: 2 to 3 s each on 4 vCPUs, summing to 36 s.", "Its runs, timed or not, include those on the perfect crystal, and any on an element, but not those behind its hull of competing phases."]}}